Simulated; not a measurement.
{"formula": "ZnIn2Bi", "space_group": "R3m", "property": "plasma frequency and Fermi velocity", "method": {"name": "r²SCAN+rVV10", "program": "The DFT code and BoltzTraP2 26.3.1", "known_error": "In our tests on 28 metals, its plasma frequencies missed the measured ones by 13% in the median and were mostly too high, most of all in the magnets Fe and FeSn, at 1.7 and 2.6 times the measured."}, "notes": ["BoltzTraP2 interpolated the bands from 517 irreducible k-points. The sums over the Fermi surface are at 300 K, without spin–orbit coupling. The plasma frequency is Drude's, unscreened. All electrons are taken to have one mean free path λ, which isn't calculated. Correlations that make electrons heavier are left out."], "values": {"plasma_frequency_eV": 6.36, "rms_fermi_velocity_1e5_m_per_s": 10.6, "resistivity_times_mean_free_path_1e-16_ohm_m2": 13.7, "lowest_plasma_frequency_eV": 6.2, "highest_plasma_frequency_eV": 6.68, "resistivity_times_mean_free_path_along_best_axis_1e-16_ohm_m2": 11.1, "resistivity_times_mean_free_path_along_worst_axis_1e-16_ohm_m2": 15.5}, "structure": {"cell": {"a": 4.415, "c": 18.485}, "sites": [["Zn", "3a", 0, 0, 0], ["In", "3a", 0, 0, 0.399], ["In", "3a", 0, 0, 0.6017], ["Bi", "3a", 0, 0, 0.8382]], "relaxed_in": "r²SCAN+rVV10", "starting_structure": "a calculated one from the Alexandria database"}, "ground_state": {"method": "r²SCAN+rVV10", "program": "dft", "energy_above_hull_meV_per_atom": 94, "magnetic_order": "none"}, "notes_on_the_results": {"notes": ["The plasma frequency is 6.20 eV in the ab plane and 6.68 along c, with a root mean square of 6.36. On their own k-mesh, these sums have 0.36 states per eV and atom at the Fermi level.", "The resistivity times λ is 15.5 × 10⁻¹⁶ Ω m² in the ab plane and 11.1 along c, with a harmonic mean of 13.7."]}, "run_times": {"this_property": ["r²SCAN+rVV10 single point with band energies, 2 runs (4 atoms, 500 k-points): 21 s (bands at 264 k-points) and 23 s (bands at 98 k-points) on 4 vCPUs (Intel Xeon).", "r²SCAN+rVV10 single point with band energies, 3 runs (4 atoms, 500 k-points): from 11 s to 14 s (both of those: bands at 320 k-points) on 16 vCPUs (Intel Xeon), summing to 38 s.", "BoltzTraP2, band interpolation and Boltzmann transport, 3 runs (4 atoms, 5 bands): from 13 s (517 irreducible k-points) to 17 s (98 irreducible k-points) on 4 vCPUs (AMD EPYC), summing to 45 s.", "Together these used 16 vCPU-minutes."]}}